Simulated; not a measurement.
{"formula": "K8As2Se", "space_group": "Immm", "property": "spin–orbit splittings at the band edges", "method": {"name": "r²SCAN with spin–orbit coupling", "program": "dft", "known_error": "In our tests on 11 semiconductors with no atom heavier than tellurium, r²SCAN's split-off energies were typically 5% under the measured ones (in Carrier and Wei, arXiv:cond-mat/0403409), while its gaps are usually too narrow, and its spin splittings have had only one test against measurement (Sakano et al., arXiv:1205.3005)."}, "notes": ["The bands, and so the gap, were made self-consistent with spin–orbit coupling, with no atom moved.", "The crystal has an inversion, which with time reversal keeps every level twofold, so no band's spins are split.", "Coordinates of k are in the reciprocal axes of the conventional cell."], "caution": "The crystal's structure or ground state is in some doubt; see the notes after the results.", "values": {"r²SCAN_gap_without_the_coupling_eV": 0.9, "r²SCAN_gap_with_the_coupling_eV": 0.88, "valence_top_at": "zone-boundary point k = (0, 0, 1)", "conduction_bottom_at": "Γ", "valence_spin_splitting_meV": 0, "valence_spin_splitting_coefficient_α_eV_Å": 0, "conduction_spin_splitting_meV": 0, "conduction_spin_splitting_coefficient_α_eV_Å": 0}, "structure": {"cell": {"a": 5.573, "b": 7.868, "c": 16.837}, "sites": [["K", "4g", 0, 0.2762, 0], ["K", "4i", 0, 0, 0.1856], ["K", "8l", 0, 0.236, 0.3493], ["As", "4j", 0.5, 0, 0.321], ["Se", "2b", 0, 0.5, 0.5]], "relaxed_in": "r²SCAN+rVV10", "starting_structure": "a calculated one from the Alexandria database"}, "ground_state": {"method": "r²SCAN+rVV10", "program": "dft", "energy_above_hull_meV_per_atom": 14, "magnetic_order": "none"}, "notes_on_the_results": {"notes": ["Without the coupling, neither edge is a threefold level that lies clear of the other bands, so no split-off energy is given.", "The remaining notes are on the crystal's structure and ground state.", "At its size, the gap in r²SCAN+rVV10 is typically 20 to 40% too narrow, by our tests, and can be under half the real one."]}, "run_times": {"this_property": ["r²SCAN single point, 2 runs (11 atoms): 9 s (24 k-points) and 15 s (120 k-points) on 4 vCPUs (AMD EPYC).", "r²SCAN single point with band energies (11 atoms, 64 k-points, bands at 78 k-points): 12 s on 16 vCPUs (AMD EPYC).", "r²SCAN single point with band energies, 2 runs (11 atoms, 64 k-points): 16 s (bands at 18 k-points) and 17 s (bands at 15 k-points) on 4 vCPUs (AMD EPYC).", "r²SCAN+SOC single point with band energies (11 atoms, 48 k-points, with a search for the band edges over many further k-points): 21 s on 16 vCPUs (AMD EPYC).", "Together these used 13 vCPU-minutes."]}}